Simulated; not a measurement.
{"material": "Pm-3m YZn(110) on R-3m PdCoO₂(01-12)", "family": "joints between two conductors", "design": {"substrate": "PdCoO2", "film": "YZn", "fit": 1}, "method": "One abrupt interface between two stoichiometric slabs in vacuum, at 0 K, with the film strained to the substrate. Indices are on the axes of each space group's standard setting. Each crystal was relaxed beforehand in r²SCAN+rVV10 in VASP. The learned potential PET-MAD ranked its faces and endings, and with D3 chose the arrangement, and but for magnetic metals and some other magnets set the film's thinning and inner displacements and each slab's far face, which DFT holds as they are. r²SCAN+rVV10 in our DFT code (PAW, 480 eV, dipole correction) relaxed up to 6 Å on each side of the interface, and the same atoms of each slab alone, for up to three pairs of endings. The values are those of the pair with the highest work of separation less the cost of its two cuts, which is the potential's less what the bare slabs gain in DFT.", "check_against_measurements": {"summary": "The works were compared with published values for 30 pairs. The 6 pairs of solid elements, whose values rest on estimated surface energies, were 0.27 J/m² off (root mean square), but the 24 of a metal on a carbide, nitride or boride, mostly measured as liquid drops and then raised by 28% (the median by which the solid metals' calculated surface energies exceed their liquids' measured surface tensions), were 1.3 J/m² too high on average, and their differences hardly beat predicting none (1.15 against 1.26 J/m²). The work functions of 41 faces, nearly all of elements, were 0.31 eV off, and 0.11 eV too low on average. Works between other compounds, and the distance, are unchecked. About a fifth of the library was added after this comparison: most of its magnets, ordered alloys and semimetals, every crystal of over 24 atoms, and those with Pr, Nd or a noble gas.", "properties": {"work of separation": {"bar": "missed, with an error in a change of 1.18 J/m², against a bar of 0.45 and 1.44 for predicting no change", "least_change_taken_as_resolved": "1.45 J/m²"}, "contact potential": {"bar": "missed, with an error in a change of 0.41 eV, against a bar of 0.30 and 0.82 for predicting no change", "least_change_taken_as_resolved": "0.45 eV"}}}, "warnings": ["Nothing tests how far the two crystals would react in time, or whether this interface could be grown. Other faces, endings or oxygen contents can give very different values."], "substrate": {"formula": "PdCoO2", "space_group": "R-3m", "lattice_lengths_A": [2.817, 2.817, 17.74], "face": "(01-12)", "cells_in_the_ending": 1, "outer_planes_before_relaxing": "O, PdCo at 0.5 Å, O at 1.1 Å, O at 2.4 Å", "on_the_relaxed_bare_face": "each element's outermost atom lies at a depth of 0.0 Å for O, 0.5 Å for Co and 0.6 Å for Pd", "bare_work_function_eV": 5.07}, "film": {"formula": "YZn", "space_group": "Pm-3m", "lattice_lengths_A": [3.553, 3.553, 3.553], "face": "(110)", "cells_in_the_ending": 1, "outer_planes_before_relaxing": "YZn, YZn at 2.5 Å", "on_the_relaxed_bare_face": "each element's outermost atom lies at a depth of 0.0 Å for Y and 0.1 Å for Zn", "note": "The lattice lengths are the unstrained crystal's, and the bare levels the strained film's.", "bare_work_function_eV": 3.7}, "fit": "3 cells of YZn(110) on 3 of PdCoO₂(01-12), with [1-11] along [01-1-1], in 51.8 Å² and 90 atoms; the film is strained by −0.3% and −2.9% in the plane and +1.3% along its normal", "values": {"work_of_separation_J_per_m2": 3.16, "shortest_distance_across_A": 2.12, "contact_potential_eV": -1.37}, "standard_errors": {}, "definitions": {"work_of_separation_J_per_m2": "The energy to part the interface into two relaxed slabs, with the film still strained.", "shortest_distance_across_A": "The shortest distance between an atom of the substrate and one of the film.", "contact_potential_eV": "The film's work function less the substrate's, on the bare faces that join."}, "search": ["the learned potential PET-MAD, with D3's dispersion, relaxed 32 placings, and has a work of separation of 3.27 J/m² for this one", "PdCoO₂ ends, before relaxing and in one cell of its face, in O, PdCo at 0.5 Å, O at 1.1 Å, O at 2.4 Å", "YZn ends, before relaxing and in one cell of its face, in YZn, YZn at 2.5 Å"], "other_endings": [], "bonding": "shortest distance across 2.12 Å (Y–O, the film's atom first); contacts within 1.17 times their covalent radii and 0.7 Å of both atoms' shortest: Y–O 7.7 per nm² at 2.12–2.32 Å, Zn–O 1.9 per nm² at 2.18 Å, Zn–Pd 3.9 per nm² at 2.55–2.80 Å, Zn–Co 5.8 per nm² at 2.59–2.67 Å, Y–Co 5.8 per nm² at 2.61–2.93 Å, Y–Pd 7.7 per nm² at 2.77–2.85 Å", "structure": {"cell_A": [[0.0, 6.133, 0.0], [-8.451, 0.0, 0.0], [0.0, 0.0, 35.84]], "symbols": "O Co Pd O O Co Pd O O Co Pd O O Co Pd O O Co Pd O O Co Pd O O Co Pd O O Co Pd O O Co Pd O O Co Pd O O Co Pd O O Co Pd O O Co Pd O O Co Pd O O Co Pd O Y Zn Y Zn Y Zn Y Zn Y Zn Y Zn Y Zn Y Zn Y Zn Y Zn Y Zn Y Zn Y Zn Y Zn Y Zn", "substrate_atoms": 60, "positions_from_the_learned_potential_A": [[-4.23, 2.37, 6.71], [-5.63, 3.41, 7.25], [-4.22, 0.48, 7.28], [-4.22, 4.63, 7.7], [-5.63, 3.05, 9.05], [-4.23, 4.19, 9.56], [-5.63, 1.12, 9.59], [-5.63, 5.32, 10.09], [-4.22, 3.7, 11.39], [-5.63, 4.84, 11.92], [-4.23, 1.77, 11.92], [-4.22, 5.98, 12.45], [-5.63, 4.37, 13.75], [-4.22, 5.52, 14.29], [-5.64, 2.43, 14.25], [-5.64, 0.52, 14.78], [-4.23, 5.06, 16.15], [-5.62, 0.06, 16.69], [-4.25, 3.1, 16.58], [-4.23, 1.18, 17.31], [-1.41, 2.37, 6.71], [-2.82, 3.41, 7.25], [-1.41, 0.48, 7.28], [-1.41, 4.63, 7.7], [-2.82, 3.05, 9.05], [-1.41, 4.19, 9.56], [-2.82, 1.12, 9.59], [-2.82, 5.32, 10.09], [-1.41, 3.7, 11.39], [-2.82, 4.84, 11.92], [-1.41, 1.77, 11.92], [-1.41, 5.98, 12.45], [-2.82, 4.36, 13.75], [-1.41, 5.5, 14.28], [-2.81, 2.43, 14.25], [-2.81, 0.52, 14.82], [-1.43, 4.99, 16.11], [-2.82, 6.11, 16.75], [-1.39, 3.03, 16.58], [-1.37, 1.08, 17.37], [-7.04, 2.37, 6.71], [-8.45, 3.41, 7.25], [-7.04, 0.48, 7.28], [-7.04, 4.63, 7.7], [-8.45, 3.05, 9.05], [-7.04, 4.19, 9.56], [-8.45, 1.12, 9.59], [-8.45, 5.32, 10.09], [-7.04, 3.7, 11.39], [0.0, 4.84, 11.92], [-7.04, 1.77, 11.92], [-7.04, 5.98, 12.45], [-0.0, 4.36, 13.75], [-7.04, 5.5, 14.28], [-0.0, 2.42, 14.23], [-8.45, 0.51, 14.8], [-7.0, 5.0, 16.14], [-8.44, 6.05, 16.68], [-7.07, 3.03, 16.63], [-7.05, 1.1, 17.26], [-5.39, 4.39, 29.13], [-5.39, 1.33, 29.03], [-3.98, 0.3, 26.56], [-6.8, 5.42, 26.65], [-5.39, 4.39, 24.05], [-5.39, 1.32, 24.05], [-3.97, 0.19, 21.57], [-6.81, 5.46, 21.39], [-5.72, 4.26, 18.73], [-5.42, 1.01, 19.23], [-8.2, 0.31, 29.13], [-8.21, 3.37, 29.03], [-6.8, 2.35, 26.56], [-1.16, 1.33, 26.65], [-8.21, 0.3, 24.05], [-8.21, 3.37, 24.05], [-6.67, 2.38, 21.63], [-1.22, 1.29, 21.61], [-8.27, 1.02, 19.05], [-0.28, 4.17, 18.61], [-2.57, 2.35, 29.13], [-2.57, 5.42, 29.03], [-1.16, 4.39, 26.56], [-3.98, 3.37, 26.65], [-2.57, 2.35, 24.05], [-2.57, 5.41, 24.05], [-1.08, 4.3, 21.44], [-3.9, 3.37, 21.37], [-2.83, 2.1, 18.78], [-2.69, 5.14, 19.16]], "relaxed_positions_A": [[-4.23, 2.37, 6.71], [-5.63, 3.41, 7.25], [-4.22, 0.48, 7.28], [-4.22, 4.63, 7.7], [-5.63, 3.05, 9.05], [-4.23, 4.19, 9.56], [-5.63, 1.12, 9.59], [-5.63, 5.32, 10.09], [-4.22, 3.7, 11.39], [-5.63, 4.84, 11.92], [-4.23, 1.77, 11.92], [-4.22, 5.98, 12.45], [-5.63, 4.36, 13.74], [-4.24, 5.52, 14.3], [-5.64, 2.42, 14.22], [-5.64, 0.52, 14.77], [-4.26, 5.04, 16.16], [-5.66, 0.02, 16.78], [-4.25, 3.07, 16.58], [-4.24, 1.17, 17.35], [-1.41, 2.37, 6.71], [-2.82, 3.41, 7.25], [-1.41, 0.48, 7.28], [-1.41, 4.63, 7.7], [-2.82, 3.05, 9.05], [-1.41, 4.19, 9.56], [-2.82, 1.12, 9.59], [-2.82, 5.32, 10.09], [-1.41, 3.7, 11.39], [-2.82, 4.84, 11.92], [-1.41, 1.77, 11.92], [-1.41, 5.98, 12.44], [-2.83, 4.35, 13.75], [-1.43, 5.5, 14.28], [-2.82, 2.41, 14.24], [-2.82, 0.51, 14.82], [-1.46, 4.96, 16.09], [-2.84, 6.07, 16.77], [-1.4, 3.0, 16.55], [-1.37, 1.07, 17.38], [-7.04, 2.37, 6.71], [-8.45, 3.41, 7.25], [-7.04, 0.48, 7.28], [-7.04, 4.63, 7.7], [-8.45, 3.05, 9.05], [-7.04, 4.19, 9.56], [-8.45, 1.12, 9.59], [-8.45, 5.32, 10.09], [-7.04, 3.7, 11.39], [0.0, 4.84, 11.92], [-7.04, 1.77, 11.92], [-7.04, 5.98, 12.44], [-0.01, 4.35, 13.74], [-7.04, 5.51, 14.27], [-0.01, 2.4, 14.21], [-8.47, 0.5, 14.78], [-7.01, 4.99, 16.1], [-8.47, 6.0, 16.66], [-7.09, 3.02, 16.58], [-7.11, 1.1, 17.17], [-5.28, 4.4, 29.16], [-5.28, 1.33, 29.06], [-3.87, 0.31, 26.59], [-6.69, 5.42, 26.68], [-5.29, 4.4, 24.08], [-5.29, 1.33, 24.08], [-3.86, 0.19, 21.62], [-6.7, 5.44, 21.43], [-5.7, 4.2, 18.68], [-5.29, 0.84, 19.22], [-8.1, 0.31, 29.16], [-8.1, 3.38, 29.06], [-6.69, 2.35, 26.59], [-1.06, 1.33, 26.68], [-8.1, 0.31, 24.08], [-8.1, 3.38, 24.08], [-6.58, 2.37, 21.62], [-1.13, 1.25, 21.62], [-8.17, 0.97, 19.0], [-0.29, 4.14, 18.55], [-2.47, 2.36, 29.16], [-2.47, 5.42, 29.06], [-1.06, 4.4, 26.59], [-3.87, 3.38, 26.68], [-2.47, 2.35, 24.08], [-2.47, 5.42, 24.08], [-0.96, 4.29, 21.44], [-3.81, 3.38, 21.4], [-2.78, 2.06, 18.8], [-2.69, 5.13, 19.19]], "largest_force_eV_per_A": 0.051}, "run_times": ["structure search with the learned potential PET-MAD and D3 (90 atoms): 101 s on 16 vCPUs (Intel Xeon).", "r²SCAN+rVV10 relaxation of a slab in our DFT code, 3 runs (30 to 90 atoms): 43 to 189 s each on 16 vCPUs (AMD EPYC, Intel Xeon).", "r²SCAN+rVV10 single point of a slab in our DFT code, 3 runs (30 to 90 atoms): 21 to 206 s each on 16 vCPUs (AMD EPYC, Intel Xeon)."]}